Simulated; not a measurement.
{"formula": "In3Se2S2", "space_group": "C2/m", "property": "surface energy and work function", "of": {"face": "(2 0 1)", "termination": "half a plane of In, with Se at 0.28 Å beneath it as cut"}, "method": {"name": "r²SCAN+rVV10 on a slab", "program": "dft", "known_error": "In our r²SCAN tests, work functions were 0.2 eV too low on average and up to 0.7 (37 faces of 16 crystals), and five elements' mean surface energies within 21% of measurement; compounds' are untested."}, "notes": ["The surface stress is rough: in our test on one face of a metal, it went from 0.8 to 1.9 N/m with the mesh and the thickness.", "The cut leaves half of one plane on each side, and a face that ends in a whole plane can have very different values.", "The cut breaks 6.3 In–S (2.69 Å) and 4.2 In–Se (2.84 Å) bonds per nm², for the two new faces together.", "The slab is bare and stoichiometric. A learned potential (PET-OMat) chose its cut and starting positions, from which r²SCAN+rVV10 relaxed it. A reconstruction may have been missed, and no other thickness was tried."], "caution": "Some of these results are doubtful; see the notes after them.", "structure": {"cell": {"a": 13.705, "b": 4.487, "c": 6.554, "beta": 105.6}, "sites": [["In", "2a", 0, 0, 0], ["In", "4i", 0.3688, 0, 0.5368], ["Se", "4i", 0.4364, 0, 0.1956], ["S", "4i", 0.1728, 0, 0.3161]], "relaxed_in": "r²SCAN+rVV10", "starting_structure": "a calculated one from the Alexandria database", "slab": {"atoms": 56, "thickness_A": 16.2, "surface_cell": {"a": 8.97, "b": 10.91, "gamma": 78.1}}}, "values": {"surface_energy_J_per_m2": 0.29, "work_function_eV": 4.45, "tensile_surface_stress_averaged_over_directions_N_per_m": 1.0, "outer_atoms_move_out_from_slab_middle_A": {"In": 0.26}}, "ground_state": {"method": "r²SCAN+rVV10", "program": "dft", "energy_above_hull_meV_per_atom": 100, "magnetic_order": "none"}, "notes_on_the_results": {"notes": ["The atoms of so soft a crystal can stay where the learned potential left them, with forces under the limit, so the outer atoms' moves are unsure.", "The remaining notes are on the crystal's structure and ground state.", "Another structure of this formula, one from Alexandria in space group C2/m too but with its atoms arranged differently, lies 68 meV per atom below the crystal."]}, "run_times": {"this_property": ["The learned potential PET-OMat, first guess at the structure, which DFT may not use (7 atoms): 8 s on 4 vCPUs (AMD EPYC).", "The learned potential PET-OMat, screening and relaxations of candidate slabs, 3 runs (at most 112 atoms): from 20 s (1 face) to 1.9 min (14 faces) on 16 vCPUs, summing to 3.1 min.", "r²SCAN+rVV10 relaxation in a fixed cell, 3 runs (cell with vacuum): from 33 s (14 atoms, 54 k-points, 5 steps) to 4.5 min (28 atoms, 25 k-points, 16 steps) on 16 vCPUs (Intel Xeon), summing to 8.9 min.", "r²SCAN+rVV10 single point, 6 runs: from 20 s (14 atoms, 117 k-points, cell with vacuum) to 4.0 min (56 atoms, 35 k-points, cell with vacuum) on 16 vCPUs, summing to 7.0 min.", "Together these used 5.1 vCPU-hours.", "These runs were for 3 cuts of its faces together."]}}